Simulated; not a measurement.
{"formula": "Ca3F7", "space_group": "C2/m", "property": "Bader charges", "method": {"name": "r²SCAN, with Bader's analysis of the density", "program": "our DFT code", "known_error": "In our tests on over 100 crystals, our DFT code's and VASP's mean charges of an element differed by 0.01 e in the median, and by about 0.3 e at most, in perchlorates, where our DFT code's match a calculation with all the electrons."}, "notes": ["Sites are numbered by element in the order of the structure's list, and are given only where an element's atoms differ by 0.05 e or more.", "A Bader charge is not an oxidation state: in a salt it's usually smaller, and in an alloy it also counts how the atoms share the space.", "Our own script averages the atoms' charges, and gives any maximum of the density on a bond between two like atoms of a non-metal or metalloid to those atoms.", "The remaining notes are on the crystal's structure and ground state.", "Where the moments lie on non-metals, the gap in r²SCAN can be far narrower than a hybrid functional's.", "r²SCAN can choose the wrong magnetic order, or give one to a crystal that really has none."], "caution": "The crystal's structure or ground state is in some doubt; see the notes after the results.", "structure": {"cell": {"a": 6.686, "b": 3.834, "c": 9.963, "beta": 94.35}, "sites": [["Ca", "2a", 0, 0, 0], ["Ca", "4i", 0.3668, 0, 0.3184], ["F", "2c", 0, 0, 0.5], ["F", "4i", 0.0279, 0, 0.234], ["F", "4i", 0.2883, 0, 0.6073], ["F", "4i", 0.3423, 0, 0.081]], "relaxed_in": "r²SCAN", "starting_structure": "a calculated one from the Alexandria database"}, "values": {"mean_charges_e": {"Ca": 1.7, "F": -0.73}, "charges_of_unlike_sites_e": {"F1": -0.35, "F2": -0.84, "F3": -0.7, "F4": -0.85}, "mean_basin_volumes_Å3": {"Ca": 11.4, "F": 13.3}}, "ground_state": {"method": "r²SCAN", "program": "our DFT code", "energy_above_hull_meV_per_atom": 70, "magnetic_order": "ferromagnetic", "kind_of_order_is_decided_in_this_method": false}, "notes_on_the_results": {"notes": ["The remaining notes are on the crystal's structure and ground state.", "The magnetic order is undecided, since the lowest states are too close to rank with confidence."]}, "run_times": {"this_property": ["Our DFT code, r²SCAN single point with Bader charges (10 atoms, 384 k-points, spin-polarised): 23 s on 16 vCPUs (AMD EPYC)."]}}